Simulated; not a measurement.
{"formula": "Y2RuF2", "space_group": "I4/mmm", "property": "electric field gradients and quadrupole couplings", "method": {"name": "r²SCAN", "program": "dft", "known_error": "In our tests on 74 crystals, 83 quadrupole couplings of various elements lay typically 10% from the measured ones, and within 25% four times in five, though small ones can be far off."}, "notes": ["The gradients are for atoms at rest. Vzz is the tensor's principal value of largest size. A coupling is the size of eQVzz/h, for the isotope's tabulated quadrupole moment Q (Stone, IAEA, INDC(NDS)-0833, 2021)."], "caution": "Some of these results are doubtful; see the notes after them.", "structure": {"cell": {"a": 3.528, "c": 13.054}, "sites": [["Y", "4e", 0, 0, 0.3726], ["Ru", "2a", 0, 0, 0], ["F", "4d", 0, 0.5, 0.25]], "relaxed_in": "r²SCAN", "starting_structure": "a calculated one from the Alexandria database"}, "values": {"sites": {"Y": {"Vzz_1e21_V_per_m2": -7.7, "asymmetry": 0.0}, "Ru": {"Vzz_1e21_V_per_m2": 11.9, "asymmetry": 0.0, "Vzz_axis": "along c", "isotope": "101Ru", "quadrupole_coupling_size_MHz": 132, "highest_NQR_line_MHz": 39.6}, "F": {"Vzz_1e21_V_per_m2": 3.83, "asymmetry": 0.0}}}, "ground_state": {"method": "r²SCAN", "program": "dft", "energy_above_hull_meV_per_atom": 70, "magnetic_order": "none"}, "notes_on_the_results": {"notes": ["By Löwdin's projections, Ru's d orbitals hold 7.63 electrons, and dxy + dx²−y² − (dxz + dyz)/2 − dz² is −0.27, with z along the axis of Vzz. These counts move charge from anions to cations, so they compare only between sites with like neighbours, and to about 0.03 electron. A positive imbalance makes Vzz more positive, but uneven p orbitals, which aren't counted, often outweigh it.", "At Y and F, a coarser mesh of k-points may change the gradient by up to a quarter, or by 0.04 × 10²¹ V/m² where it is small."]}, "run_times": {"this_property": ["r²SCAN single point with electric field gradients (5 atoms, 6,561 k-points): 11 s on 16 vCPUs (AMD EPYC).", "r²SCAN single point with electric field gradients (5 atoms, 2,352 k-points): 12 s on 4 vCPUs (AMD EPYC).", "r²SCAN single point (5 atoms, 1,125 k-points): 9 s on 4 vCPUs (AMD EPYC).", "Together these used 4.3 vCPU-minutes."]}}